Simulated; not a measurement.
{"material": "amorphous SiO₂/largely crystalline HfO₂ with an oxide layer of 75% Ho and 25% Ba", "family": "dipole layers between amorphous silica and largely crystalline hafnia", "design": {"dopant": "Ba", "codopant": "Ho", "share": 75}, "added_cations_1e14_per_cm2": {"Ba": 1.81, "Ho": 5.44}, "method": "Learned potentials made this structure. NEP89 quenched the two films, and PET-MAD relaxed them, and then, with every mass set to 25 u, melted the middle of the stack at 5000 K, held it at 3200 K for 4.5 ps, cooled it to 1400 K in 9 ps and then to 100 K, and relaxed it. r²SCAN in our DFT code at 500 eV (PAW, Γ point, dipole correction) then relaxed it for up to 12 steps, towards 0.12 eV/Å. Atoms tagged 0 stayed where the potentials put them, and those tagged 2 moved as one body. The undoped stacks' and crystalline oxides' values were calculated beforehand in our DFT code, with the same PAW files. A threshold shift is the vacuum step of a blank, which is the same stack with a layer of HfO₂, less this stack's. The learned potential is poor for open 4f shells, so it melted Y in place of Ho, and only the DFT relaxation tells the two apart. There Ho is trivalent, with its 4f electrons held in the core, so their levels are left out of the gap.", "check_against_measurements": "This method missed its check: for six elements, differences between mean shifts were 0.32 V off, where 0.25 was allowed and predicting no change gives 0.44. That supports a large change's direction, and not its size. The other quantities are unchecked. No measured shift was compared for Ba. No measured shift was compared for Ho.", "limits": "There is no silicon channel, gate metal or fixed charge, and the layer was put at the interface by hand. The potentials have no explicit long-range electrostatics. PET-MAD's energies favour large dipoles more than r²SCAN's do, so it probably exaggerates differences between layers. The slab's free faces can set its gap. The melt's height is fixed by an assumed volume for each oxide, which the added thickness mostly repeats.", "note": "This is one small glass. Its step scatters from glass to glass by 0.6 to 1.2 V, depending on the layer, so only the mean of many is a prediction. A state's shares are as our DFT code divides it among the atoms, and another division would give other shares.", "caution": "Some of these results are doubtful; see the notes after them.", "zero_of_the_shifts": "The blank only adds HfO₂ to HfO₂, which should shift nothing, yet its vacuum step lies 0.26 ± 0.05 V from that of the stack with no layer, for an unknown cause. So the zero of these shifts is unsure by about that much, and those from the blank were mostly more negative than the measured ones.", "threshold_shift_of_all_cells_V": {"mean": -0.553, "standard_error": 0.078, "cells": 128, "mean_from_the_stack_with_no_layer": -0.289}, "r2SCAN": {"vacuum_step_hafnia_less_silica_eV": 0.605, "slab_gap_eV": 3.569, "highest_filled_state_shares": {"O": 0.95, "Si": 0.0, "Hf": 0.04, "Ho": 0.0, "Ba": 0.0}, "lowest_empty_state_shares": {"O": 0.68, "Si": 0.24, "Hf": 0.0, "Ho": 0.01, "Ba": 0.07}, "threshold_shift_V": -2.067, "largest_force_left_eV_per_angstrom": 0.145, "dopants": {"Ba": {"effective_coordination_number": 6.24, "oxygen_bond_angstrom": 2.798, "share_of_its_oxygens_on_Si": 0.73, "share_of_its_oxygens_on_Hf": 0.4}, "Ho": {"effective_coordination_number": 5.6, "oxygen_bond_angstrom": 2.264, "share_of_its_oxygens_on_Si": 0.45, "share_of_its_oxygens_on_Hf": 0.68}}, "Si_O_Si_bridges": 41, "oxygens_on_one_Si": 14, "O_O_bonds": 0}, "structure_from_the_learned_potentials": {"cell_angstrom": [10.5, 10.5, 29.0], "elements": "O Si O O O O O O O O O O O Si Si Si O O Si Si O O O O Si Si O Si Si O Si O Si O O O O Si O Si Si O O O Si O O O O O Si O O O O O O O Si O Si O Si O O Si Si Si Si O O O Hf O O Hf Hf O O O O O O O O O O O O Hf O O O Hf O Hf O O O O O O Hf O Hf O O Hf Hf Hf O O Hf O O O Hf Hf O O O O Hf O Hf Hf O Hf O Hf O Hf O O Hf Hf O O O Hf O O O Hf O O O O O Ho Ho O O Ba Ba O Ho Ho Ho Ho O O O", "tags": "0110011100010000110011011111000110010011100000101001011000011110001100111112112222211121222111121121222111221121222211221121212211222112221112121111111111111111111", "positions_angstrom": [[9.02, 7.674, 6.098], [7.774, 0.25, 16.209], [1.697, 9.497, 9.711], [6.569, 7.898, 8.708], [5.704, 0.952, 7.75], [3.713, 9.022, 13.353], [7.042, 1.735, 16.196], [2.778, 1.481, 9.893], [7.184, 9.766, 6.16], [5.627, 4.313, 5.532], [6.888, 3.154, 7.417], [1.35, 3.255, 10.817], [9.786, 10.264, 6.058], [10.114, 6.482, 6.436], [3.222, 9.884, 6.378], [6.782, 3.162, 5.789], [1.454, 7.351, 13.964], [3.766, 2.445, 11.952], [4.653, 4.762, 6.798], [9.652, 3.538, 6.073], [5.791, 6.169, 10.423], [3.474, 7.954, 10.813], [3.261, 10.345, 7.93], [5.698, 2.649, 9.818], [4.984, 5.437, 11.58], [2.096, 7.916, 9.893], [10.464, 9.08, 12.829], [9.953, 7.888, 11.685], [9.175, 4.836, 8.695], [6.327, 1.685, 5.298], [5.993, 0.391, 6.226], [7.114, 10.217, 9.984], [0.704, 8.725, 14.352], [0.166, 2.249, 5.931], [3.303, 5.57, 6.373], [0.825, 7.399, 10.83], [5.41, 5.811, 7.764], [2.508, 6.942, 6.79], [5.866, 9.063, 11.859], [5.288, 2.618, 11.432], [7.759, 8.815, 9.421], [2.224, 7.022, 8.383], [3.272, 8.268, 6.298], [9.987, 6.098, 8.028], [8.67, 9.215, 6.589], [1.891, 0.118, 5.757], [8.831, 8.337, 10.542], [4.352, 3.371, 7.634], [6.021, 1.274, 11.943], [10.084, 5.055, 5.626], [0.534, 0.724, 6.46], [9.704, 4.349, 10.131], [1.067, 7.062, 6.079], [9.138, 0.381, 15.309], [5.797, 4.059, 12.007], [8.748, 9.251, 8.21], [8.274, 3.358, 5.217], [9.363, 3.619, 7.656], [5.638, 2.512, 8.223], [1.451, 1.104, 12.274], [6.805, 10.374, 11.635], [3.486, 5.054, 11.256], [0.026, 3.893, 11.526], [4.597, 10.316, 5.658], [0.81, 0.624, 8.09], [6.348, 6.304, 8.964], [2.306, 2.063, 11.362], [4.44, 8.284, 12.182], [2.168, 0.381, 8.98], [7.698, 5.417, 8.959], [9.214, 6.829, 12.589], [0.575, 4.953, 12.586], [10.364, 7.026, 17.444], [2.04, 3.641, 17.975], [6.962, 8.61, 20.026], [1.748, 0.54, 23.35], [1.724, 9.817, 19.571], [7.229, 5.849, 19.086], [3.497, 6.938, 23.782], [3.497, 9.745, 23.723], [6.996, 9.747, 23.731], [6.999, 1.689, 23.781], [3.498, 4.496, 23.728], [3.481, 2.539, 16.235], [8.466, 3.352, 18.046], [10.44, 5.747, 19.056], [8.738, 4.542, 21.774], [5.046, 8.578, 18.044], [8.746, 7.264, 21.967], [8.747, 0.542, 23.353], [5.246, 9.79, 21.769], [10.193, 3.982, 14.926], [3.164, 5.91, 19.592], [5.263, 9.928, 19.635], [0.014, 8.691, 20.229], [1.748, 5.79, 23.355], [8.26, 0.105, 12.244], [6.352, 4.408, 15.31], [8.736, 9.791, 21.769], [7.057, 0.595, 19.873], [6.995, 4.498, 23.736], [5.246, 4.542, 21.774], [5.249, 0.541, 23.354], [1.635, 8.22, 18.01], [1.607, 4.546, 19.687], [5.198, 0.842, 18.113], [3.497, 1.686, 23.781], [10.498, 3.127, 22.255], [0.263, 0.368, 16.869], [1.494, 3.812, 16.018], [1.745, 4.538, 21.772], [8.737, 6.064, 16.468], [3.499, 8.376, 22.252], [1.748, 2.012, 21.963], [5.248, 7.263, 21.969], [1.745, 9.787, 21.768], [3.446, 7.382, 18.334], [8.724, 4.578, 19.612], [10.495, 9.746, 23.72], [10.498, 6.938, 23.781], [2.219, 0.396, 17.626], [3.404, 3.286, 20.077], [10.498, 8.375, 22.251], [10.468, 3.433, 20.188], [6.998, 3.132, 22.258], [6.928, 1.985, 18.454], [6.999, 6.94, 23.783], [3.498, 3.127, 22.254], [7.002, 3.341, 20.118], [4.67, 4.286, 16.172], [10.499, 1.687, 23.78], [8.746, 5.792, 23.358], [5.25, 2.014, 21.969], [4.678, 5.994, 17.338], [8.768, 9.718, 19.59], [5.248, 5.791, 23.359], [8.748, 2.015, 21.967], [10.496, 4.496, 23.726], [5.27, 3.356, 17.991], [3.461, 1.994, 18.354], [8.916, 8.317, 18.111], [1.747, 7.261, 21.965], [3.491, 8.528, 20.061], [6.997, 8.381, 22.255], [0.378, 2.17, 16.464], [0.054, 0.302, 18.942], [6.861, 9.452, 16.053], [10.236, 8.152, 15.552], [4.816, 6.69, 12.683], [2.547, 5.769, 13.051], [8.29, 3.71, 15.957], [3.394, 0.549, 19.867], [8.427, 0.402, 17.744], [4.196, 10.488, 15.372], [9.14, 1.486, 9.839], [1.043, 5.733, 16.429], [10.048, 0.843, 13.322], [6.999, 7.47, 17.527], [9.992, 6.092, 14.438], [5.256, 4.855, 19.581], [9.591, 2.694, 12.083], [1.205, 10.155, 14.93], [3.062, 4.674, 14.872]]}, "structure_after_r2SCAN": {"cell_angstrom": [10.5, 10.5, 29.0], "elements": "O Si O O O O O O O O O O O Si Si Si O O Si Si O O O O Si Si O Si Si O Si O Si O O O O Si O Si Si O O O Si O O O O O Si O O O O O O O Si O Si O Si O O Si Si Si Si O O O Hf O O Hf Hf O O O O O O O O O O O O Hf O O O Hf O Hf O O O O O O Hf O Hf O O Hf Hf Hf O O Hf O O O Hf Hf O O O O Hf O Hf Hf O Hf O Hf O Hf O O Hf Hf O O O Hf O O O Hf O O O O O Ho Ho O O Ba Ba O Ho Ho Ho Ho O O O", "tags": "0110011100010000110011011111000110010011100000101001011000011110001100111112112222211121222111121121222111221121222211221121212211222112221112121111111111111111111", "positions_angstrom": [[9.02, 7.674, 6.098], [7.022, -0.18, 15.786], [1.672, 9.464, 9.667], [6.569, 7.898, 8.708], [5.704, 0.952, 7.75], [3.301, 8.533, 13.235], [6.247, 1.285, 15.748], [2.796, 1.334, 10.026], [7.184, 9.766, 6.16], [5.627, 4.313, 5.532], [6.888, 3.154, 7.417], [1.303, 3.091, 10.768], [9.786, 10.264, 6.058], [10.114, 6.482, 6.436], [3.222, 9.884, 6.378], [6.782, 3.162, 5.789], [0.97, 7.091, 14.006], [3.713, 2.439, 12.0], [4.653, 4.762, 6.798], [9.652, 3.538, 6.073], [5.703, 6.095, 10.368], [3.496, 7.884, 10.681], [3.261, 10.345, 7.93], [5.65, 2.612, 9.813], [4.911, 5.363, 11.55], [2.075, 7.89, 9.855], [10.157, 8.872, 12.692], [9.85, 7.702, 11.539], [9.175, 4.836, 8.695], [6.327, 1.685, 5.298], [5.993, 0.391, 6.226], [6.971, 10.142, 9.971], [0.091, 8.4, 14.257], [0.166, 2.249, 5.931], [3.303, 5.57, 6.373], [0.814, 7.323, 10.775], [5.41, 5.811, 7.764], [2.508, 6.942, 6.79], [5.67, 9.09, 11.952], [5.219, 2.586, 11.432], [7.72, 8.817, 9.392], [2.224, 7.022, 8.383], [3.272, 8.268, 6.298], [9.987, 6.098, 8.028], [8.67, 9.215, 6.589], [1.891, 0.118, 5.757], [8.784, 8.285, 10.444], [4.352, 3.371, 7.634], [5.922, 1.232, 11.924], [10.084, 5.055, 5.626], [0.534, 0.724, 6.46], [9.71, 4.307, 10.098], [1.067, 7.062, 6.079], [8.422, -0.109, 14.943], [5.776, 4.018, 11.952], [8.748, 9.251, 8.21], [8.274, 3.358, 5.217], [9.363, 3.619, 7.656], [5.638, 2.512, 8.223], [1.429, 1.103, 12.491], [6.686, 10.329, 11.626], [3.4, 5.006, 11.268], [-0.009, 3.756, 11.467], [4.597, 10.316, 5.658], [0.81, 0.624, 8.09], [6.348, 6.304, 8.964], [2.258, 1.976, 11.461], [4.334, 8.129, 12.126], [2.168, 0.381, 8.98], [7.698, 5.417, 8.959], [9.079, 6.511, 12.219], [0.519, 4.775, 12.566], [9.477, 6.614, 17.152], [0.957, 2.994, 17.606], [6.012, 8.102, 19.488], [0.82, 0.001, 22.9], [0.84, 9.358, 19.185], [6.346, 5.373, 18.673], [2.569, 6.4, 23.331], [2.569, 9.207, 23.272], [6.068, 9.208, 23.28], [6.071, 1.15, 23.33], [2.57, 3.957, 23.277], [2.656, 2.228, 15.888], [7.622, 2.905, 17.581], [9.521, 5.29, 18.712], [7.81, 4.004, 21.324], [4.067, 8.211, 17.545], [7.818, 6.725, 21.516], [7.819, 0.003, 22.902], [4.318, 9.252, 21.318], [9.467, 3.645, 14.57], [2.239, 5.399, 19.039], [4.358, 9.48, 19.193], [-0.892, 8.174, 19.766], [0.82, 5.252, 22.904], [8.166, 0.092, 12.134], [5.58, 4.032, 14.897], [7.808, 9.252, 21.318], [6.175, 0.107, 19.393], [6.067, 3.959, 23.285], [4.318, 4.003, 21.323], [4.321, 0.002, 22.904], [0.736, 7.847, 17.6], [0.669, 4.066, 19.254], [4.303, 0.435, 17.695], [2.569, 1.148, 23.33], [9.57, 2.588, 21.804], [-0.588, 0.008, 16.561], [0.8, 3.431, 15.637], [0.817, 3.999, 21.322], [8.019, 5.611, 16.056], [2.571, 7.837, 21.801], [0.82, 1.473, 21.512], [4.32, 6.724, 21.518], [0.817, 9.248, 21.317], [2.521, 6.937, 17.859], [7.823, 4.088, 19.196], [9.567, 9.207, 23.27], [9.57, 6.4, 23.33], [1.315, 0.038, 17.362], [2.499, 2.832, 19.647], [9.57, 7.836, 21.8], [9.542, 2.927, 19.745], [6.07, 2.593, 21.807], [6.072, 1.541, 17.996], [6.071, 6.401, 23.332], [2.57, 2.588, 21.804], [6.114, 2.849, 19.669], [3.958, 3.911, 15.847], [9.571, 1.148, 23.329], [7.818, 5.254, 22.907], [4.322, 1.475, 21.518], [3.969, 5.611, 17.005], [7.898, 9.273, 19.158], [4.32, 5.253, 22.908], [7.82, 1.476, 21.516], [9.568, 3.958, 23.275], [4.445, 2.936, 17.619], [2.567, 1.562, 18.017], [7.998, 7.892, 17.692], [0.819, 6.722, 21.514], [2.586, 8.011, 19.605], [6.069, 7.842, 21.804], [-0.208, 1.613, 15.593], [-0.83, -0.107, 18.649], [6.077, 9.038, 15.701], [9.474, 7.784, 15.269], [4.833, 6.6, 12.642], [2.376, 5.873, 13.006], [7.521, 3.456, 15.539], [2.551, 0.076, 19.512], [7.667, 0.014, 17.323], [3.514, 10.166, 15.181], [9.01, 1.425, 9.823], [0.325, 5.332, 16.202], [9.869, 0.798, 13.401], [6.034, 7.086, 17.253], [9.534, 5.745, 14.16], [4.384, 4.423, 19.179], [9.537, 2.543, 11.947], [0.608, 9.782, 14.872], [2.415, 4.477, 14.644]]}, "notes_on_the_results": {"known_limit": "Where our DFT code holds a lanthanide's 4f shell in the core, it uses pslibrary's PAW files with an added f projector. That projector was set by agreement with VASP, so a repeat in VASP isn't wholly independent. "}, "run_times": ["melt and quench of 2 cells with the learned potential PET-MAD, 64 runs (163 atoms): 2,783 to 5,676 s each on 4 vCPUs (AMD EPYC, Intel Xeon).", "r²SCAN relaxation in our DFT code, 128 runs (163 atoms): 131 to 1,271 s each on 16 vCPUs (AMD EPYC, Intel Xeon).", "HSE06 single point in our DFT code, 4 runs (163 atoms): 660 to 1,453 s each on 16 vCPUs (Intel Xeon)."]}